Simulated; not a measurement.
{"formula": "BaLaCoO4", "space_group": "P2_12_12_1", "property": "altermagnetism and spin splitting", "method": {"name": "r²SCAN+U (U = 2.3 eV on Co)", "program": "dft", "known_error": "Its classing of a given order agreed with a second analysis for all 137 antiferromagnets in our tests, and r²SCAN overstated the largest splitting by 40% in the one metal that we set against photoemission (Yang et al., arXiv:2405.12575)."}, "notes": ["These values belong to the calculated collinear order, which may well not be the real one, and another order would have others.", "The remaining notes are on the crystal's structure and ground state.", "In our tests on oxides, the gap in r²SCAN with a U missed measured ones by 0.5 eV on average, and was about as often too wide as too narrow.", "r²SCAN+U can choose the wrong magnetic order, or give one to a crystal that really has none."], "caution": "Some of these results are doubtful; see the notes after them.", "structure": {"cell": {"a": 5.89, "b": 7.097, "c": 10.14}, "sites": [["Ba", "4a", 0.0038, 0.0834, 0.4219], ["La", "4a", 0.0106, 0.2476, 0.7991], ["Co", "4a", 0.0083, 0.5441, 0.4169], ["O", "4a", 0.0059, 0.9032, 0.9244], ["O", "4a", 0.1777, 0.7482, 0.4735], ["O", "4a", 0.2406, 0.451, 0.3029], ["O", "4a", 0.2399, 0.9783, 0.1824]], "relaxed_in": "r²SCAN+U (U = 2.3 eV on Co)", "starting_structure": "a guess, made by putting other elements into another crystal's structure, and relaxing or resizing it with learned potentials"}, "values": {"is_altermagnet": true, "largest_spin_moment_within_a_sphere_μB": 2.78, "wave_type": "d", "mean_splitting_in_the_top_1_eV_of_filled_states_eV": 0.016, "mean_splitting_in_the_bottom_1_eV_of_empty_states_eV": 0.007, "largest_splitting_in_those_filled_states_eV": 0.11, "is_clearly_below_other_sorts_of_order": false, "best_other_order_less_best_altermagnet_meV_per_magnetic_atom": 0.0}, "ground_state": {"method": "r²SCAN+U", "program": "dft", "energy_above_hull_meV_per_atom": 0, "magnetic_order": "antiferromagnetic"}, "notes_on_the_results": {"notes": ["In the calculated order, spins are opposed in all of the Co–Co pairs at 4.48 Å and in all at 4.90 Å. The real crystal's pattern can be another.", "It is an altermagnet, of d-wave type. No translation or inversion takes one spin's atoms to the other's, but a twofold screw rotation does. So the two spins' bands are split, with a sign that changes across two surfaces through Γ. Of the orders that were searched, the best that isn't an altermagnet lies within 0.5 meV per Co of it, which is too close to rank. That compares the best order of each sort on the structure and k-points of the search's rougher runs, and so leaves out what each gains by relaxing. An order that alternates from cell to cell is no altermagnet. For each of the 7 distinct ways to double the cell, the one that is most like this order was also run, with no atom moved from this order's own relaxed structure. The lowest of those, which alternates across the (011) planes, lies within 0.5 meV per Co of it, which is too close to rank. The energy that is given for the best other order counts the lowest of the doubled cells too.", "The splittings leave out spin–orbit coupling, and are between each band and the same band of the other spin at its k-point. A mean splitting is over a mesh of 251 k-points that is skewed to keep off the planes where symmetry allows no splitting. The largest splitting found in the top 1 eV of the filled states is 0.11 eV, between −0.19 and −0.08 eV from the valence top, at a point near k = (0.25, 0.16, 0.05). Bands are paired in order of energy, which understates a splitting where they cross. Here k is in the reciprocal axes of the conventional cell."]}, "run_times": {"this_property": ["r²SCAN+U single point with band energies (28 atoms, 90 k-points, bands at 125 k-points, spin-polarised): 1.8 min on 16 vCPUs (AMD EPYC).", "r²SCAN+U single point, 8 runs (spin-polarised): from 45 s to 2.8 min (both of those: 56 atoms, 32 k-points) on 16 vCPUs, summing to 13 min.", "Together these used 3.9 vCPU-hours."]}}